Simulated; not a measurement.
{"formula": "Fe2WO6", "space_group": "Pbcn", "property": "orbital make-up of the electronic states", "method": {"name": "r²SCAN+U (U = 2.5 eV on Fe and 3 eV on W), with Löwdin's projections of the states", "program": "our DFT code", "known_error": "In our tests on eleven compounds of Cr to Ni, VASP's U, which acts on other orbitals than our DFT code's, gave the d states 1 to 9 points more of the valence edge, in one made the lowest empty state another band's, and moved the d states' centre up by up to 0.4 eV and the anion's p down by up to 0.6 in the five where those were compared, while another choice of orbitals often changes a share by 10 to 60% of itself."}, "notes": ["Our DFT code projects the states on free atoms' orbitals, made orthogonal by Löwdin's method, and our own script averages over energy, so counts and shares are approximate.", "A shell's centre is the mean energy of the middle 80% of its filled states, over all its element's atoms, and its marks are the means around their 10% and 90% points. Its count includes its share of the bonds, so a formally empty shell has one too.", "What a shell has below the lowest energy that is counted, as in the 2s bands of N, O and F, is left out, so its count can be short.", "Energies are from the valence-band top, and states are counted down to −12 eV. A shell may have gaps between its marks, so its centre is a mean and needn't be a level. Weight in a distant band can pull a mark far out, and the centre too.", "The U lowers the filled states of the shell that it acts on and raises the empty ones, so these figures depend on its size.", "The shares of the highest filled and the lowest empty state are means over any states that are degenerate with them. Those within 0.3 eV can differ, since a flatter band nearby can outweigh that state.", "The rest of the states lies in shells that aren't named, such as most elements' outer s, or in no orbital, as between the atoms. Most metals' empty p shells aren't projected on, so their neighbours' counts and shares take in part of that weight.", "These states are calculated without spin–orbit coupling, which would split W 5d.", "The remaining notes are on the crystal's structure and ground state.", "In our tests on oxides, the gap in r²SCAN with a U missed measured ones by 0.5 eV on average, and was about as often too wide as too narrow.", "r²SCAN+U can choose the wrong magnetic order, or give one to a crystal that really has none."], "structure": {"cell": {"a": 4.576, "b": 16.739, "c": 4.977}, "sites": [["Fe", "4c", 0, 0.0554, 0.25], ["Fe", "4c", 0, 0.7247, 0.25], ["W", "4c", 0, 0.3858, 0.25], ["O", "8d", 0.2237, 0.2975, 0.0829], ["O", "8d", 0.2269, 0.3739, 0.5689], ["O", "8d", 0.2379, 0.0412, 0.5952]], "relaxed_in": "r²SCAN+U (U = 2.5 eV on Fe and 3 eV on W)", "starting_structure": "a measured one from the Crystallography Open Database"}, "values": {"filled_shells": {"Fe 3d": {"electrons_per_atom": 5.6, "centre_eV": -5.69, "lower_mark_eV": -7.2, "upper_mark_eV": -1.8}, "W 5d": {"electrons_per_atom": 2.9, "centre_eV": -4.61, "lower_mark_eV": -6.6, "upper_mark_eV": -2.1}, "O 2p": {"electrons_per_atom": 5.0, "centre_eV": -2.9, "lower_mark_eV": -6.0, "upper_mark_eV": -0.7}}, "shares_within_0.3_eV_of_the_valence_band_top_percent": {"O 2p": 79, "Fe 3d": 17, "W 5d": 1, "the rest": 3}, "shares_within_0.3_eV_of_the_conduction_band_bottom_percent": {"Fe 3d": 75, "W 5d": 17, "O 2p": 6, "the rest": 2}, "shares_of_the_highest_filled_state_percent": {"O 2p": 85, "Fe 3d": 12, "W 5d": 1, "the rest": 2}, "shares_of_the_lowest_empty_state_percent": {"Fe 3d": 71, "W 5d": 24, "O 2p": 4, "the rest": 2}}, "ground_state": {"method": "r²SCAN+U", "program": "our DFT code", "energy_above_hull_meV_per_atom": 10, "magnetic_order": "antiferromagnetic"}, "run_times": {"this_property": ["Our DFT code, r²SCAN+U single point with density of states (36 atoms, 90 k-points, 528-point k-mesh for the density of states, spin-polarised): 4.2 min on 16 vCPUs (AMD EPYC)."]}}